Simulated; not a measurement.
{"formula": "Rb4MgCdPb2", "space_group": "C2/m", "property": "Bader charges", "method": {"name": "r²SCAN, with Bader's analysis of the density", "program": "our DFT code", "known_error": "In our tests on over 100 crystals, our DFT code's and VASP's mean charges of an element differed by 0.01 e in the median, and by about 0.3 e at most, in perchlorates, where our DFT code's match a calculation with all the electrons."}, "notes": ["A Bader charge is not an oxidation state: in a salt it's usually smaller, and in an alloy it also counts how the atoms share the space.", "Our own script averages the atoms' charges, and gives any maximum of the density on a bond between two like atoms of a non-metal or metalloid to those atoms.", "The values leave out spin–orbit coupling.", "The remaining notes are on the crystal's structure and ground state.", "Without spin–orbit coupling, the gap in r²SCAN of a compound of Pb, Bi or Po can be far wider than the real one, as it is in PbTe and Bi₂Te₃."], "structure": {"cell": {"a": 8.952, "b": 11.587, "c": 6.71, "beta": 89.97}, "sites": [["Rb", "8j", 0.1413, 0.3292, 0.2537], ["Mg", "2a", 0, 0, 0], ["Cd", "2c", 0, 0, 0.5], ["Pb", "4i", 0.2567, 0, 0.2473]], "relaxed_in": "r²SCAN", "starting_structure": "a calculated one from the Open Quantum Materials Database"}, "values": {"mean_charges_e": {"Rb": 0.69, "Mg": 1.02, "Cd": -0.43, "Pb": -1.68}, "mean_basin_volumes_Å3": {"Rb": 35.4, "Mg": 21.9, "Cd": 45.6, "Pb": 69.5}}, "ground_state": {"method": "r²SCAN", "program": "our DFT code", "energy_above_hull_meV_per_atom": 0, "magnetic_order": "none"}, "run_times": {"this_property": ["Our DFT code, r²SCAN single point with Bader charges (8 atoms, 144 k-points): 32 s on 4 vCPUs (Intel Xeon)."]}}